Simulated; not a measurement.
{"conductor": "Al3Sc (L12)", "boundary": "Σ3 (112)[1-10] symmetric tilt boundary", "disorientation_deg": 60, "series": ["The resistance of grain boundaries in Al3Sc (L12): symmetric tilt about [1-10]", "The resistance of grain boundaries in Al3Sc (L12): symmetric tilt about [-111]", "The resistance of grain boundaries in Al3Sc (L12): the misorientation of the (111) twin, on other planes through [1-10]", "The resistance of the Σ3 (112)[1-10] symmetric tilt boundary in cubic conductors"], "method": "Landauer transmission at zero bias between two semi-infinite perfect crystals, from plane-wave PAW DFT in our DFT code, in r²SCAN, PBEsol and LAK (the meta-GGA of Lebeda, Aschebrock and Kümmel), all on one structure. The junction's potential comes from a slab of 236 atoms, with about 15 Å or more of each crystal, k-points that span 38 Å or more, a Gaussian smearing of 0.1 eV and no search for lower electronic states. The program then solved that slab again with Fermi–Dirac occupations at 300 K, on k-points that it chose for an error of 1% in the resistance (96 inequivalent ones in r²SCAN, where the table of runs counts the first run's). Each crystal's potential comes from a bulk run of its own. The plane waves fade out smoothly around 330 eV in r²SCAN, 300 eV in PBEsol and 570 eV in LAK. The conductance per area, G, is averaged over the electrons' energies at 300 K, with the atoms at rest, and is summed over 313 inequivalent k-points in r²SCAN, which the program refined. With G₁ and G₂ the perfect crystals' ballistic conductances, the specific resistance is 1/G − (1/G₁ + 1/G₂)/2, a formula that takes the arriving electrons' directions to be randomised. 1 fΩ m² is 10⁻¹⁵ Ω m².", "structure_found_by": "The clean boundary is flat, ordered and at 0 K. 9,263 trials on interatomic potentials, ranked by the learned potential PET-MAD, proposed its forms, at the crystal's own composition. r²SCAN relaxed the best in a periodic bicrystal, whose boundaries are about 13 Å apart, and this is the lowest that ended soundly, or the simplest that ties with it. It was then set between two perfect crystals at r²SCAN's lattice, which were held at the offset of that bicrystal's grains, and r²SCAN relaxed the 19 Å between them again, in a slab with about 7 Å or more of each.", "tests": "On 15 ordered grain boundaries in 11 conductors, 25 Å of each crystal in the slab changed the resistance by at most 0.5%. Relaxing a region about 10 Å thicker around each of those boundaries changed its resistance by at most 2%. As a second code, SIESTA with TBtrans repeated 200 of our smaller ordered boundaries in PBEsol, on the same structures and by the same formula. Of those, 95 had a guest, and 183 were drawn at random. It gave no result on 2 more. Our DFT code's whole resistance differed from SIESTA's by a median 1.3%, and by at most 20%.", "lab_check": "We found no usable measurement of the resistance of a boundary or fault in such a compound. On elemental metals' clean boundaries this method missed its lab check, as in earlier studies, since real polycrystals resisted up to several times as much.", "doubts": ["Some of these results are doubtful; see the notes after them."], "results": {"r²SCAN": {"specific_resistance_fOhm_m2": 1.78, "conductance_per_fOhm_m2": 0.2812, "perfect_crystal's_ballistic_conductance_per_fOhm_m2": 0.562, "percent_of_channels_reflected": 50.0, "program's_estimate_of_the_k_sum's_error_in_the_conductance_percent": 0.6}, "PBEsol": {"specific_resistance_fOhm_m2": 1.73, "conductance_per_fOhm_m2": 0.2852, "perfect_crystal's_ballistic_conductance_per_fOhm_m2": 0.564, "percent_of_channels_reflected": 49.5, "program's_estimate_of_the_k_sum's_error_in_the_conductance_percent": 0.6}, "LAK": {"specific_resistance_fOhm_m2": 1.77, "conductance_per_fOhm_m2": 0.2812, "perfect_crystal's_ballistic_conductance_per_fOhm_m2": 0.561, "percent_of_channels_reflected": 49.9, "program's_estimate_of_the_k_sum's_error_in_the_conductance_percent": 0.6}}, "range_across_methods_as_percent_of_their_mean": 2.4, "resistivity_that_one_such_boundary_across_a_line_every_10_nm_would_add_uOhm_cm": {"r²SCAN": 17.8, "PBEsol": 17.3, "LAK": 17.7}, "copper_calculated_likewise": {"boundary": "Σ5 (210)[001] symmetric tilt boundary", "specific_resistance_fOhm_m2": {"r²SCAN": 0.142, "PBEsol": 0.14, "LAK": 0.146}, "this_boundary's_over_that": {"r²SCAN": 13, "PBEsol": 12, "LAK": 12}}, "the_boundary": {"about": "In r²SCAN, for the clean boundary in the periodic bicrystal. A bond joins unlike atoms within 3.61 Å. An atom is disturbed if its neighbours lie, as a root mean square, over a tenth of the shortest bond from their places in either grain.", "lattice_constants_A": [4.087, 4.087, 4.087], "energy_J_m2": 0.94, "excess_volume_A3_per_A2": 0.29, "repeat's_area_A2": 81.8, "the_boundary's_plane_is": "no mirror or glide plane", "disturbed_atoms_per_nm2": 31.8, "net_bonds_missing_per_nm2": 4.9, "shortest_distances_A": {"bicrystal": {"Al–Al": 2.67, "Al–Sc": 2.76, "Sc–Sc": 3.05}, "bulk": {"Al–Al": 2.89, "Al–Sc": 2.89, "Sc–Sc": 4.09}}}, "its_electrons": {"method": "r²SCAN", "percent_reflected_at_0.15_eV_below_the_Fermi_level_at_it_and_0.15_eV_above": [49, 50, 50], "least_and_most_Bader_charge_e": {"between_the_crystals": {"Al": [-0.81, -0.18], "Sc": [1.22, 1.29]}, "in_the_lower_crystal": {"Al": -0.43, "Sc": 1.27}}}, "structure": {"repeat_in_the_plane_A": [[11.5587, 0.0, 0.0], [0.0, 7.0782, 0.0]], "lower_crystal": {"fills_the_heights_below_A": 3.11, "vectors_A": [[5.7793, 0.0, 0.0], [0.0, 7.0782, 0.0], [-2.8897, 2.3594, 1.6684]], "atoms_A": [["Sc", 5.779, 2.247, 6.03], ["Al", 4.335, 2.247, 8.532], ["Al", 7.224, 2.247, 8.532], ["Al", 5.779, 4.606, 7.698]]}, "atoms_between_A": [["Al", 1.449, 2.251, 3.523], ["Al", 4.329, 2.25, 3.525], ["Al", 7.23, 2.25, 3.525], ["Al", 10.11, 2.251, 3.523], ["Al", 0.0, 6.957, 4.369], ["Al", 5.779, 6.956, 4.365], ["Sc", 8.671, 6.96, 4.356], ["Sc", 2.887, 6.96, 4.356], ["Al", 10.118, 4.61, 5.211], ["Al", 1.44, 4.61, 5.211], ["Al", 4.336, 4.604, 5.209], ["Al", 7.223, 4.604, 5.209], ["Al", 8.673, 2.248, 6.013], ["Al", 2.886, 2.248, 6.013], ["Sc", 5.779, 2.236, 6.023], ["Sc", 0.0, 2.247, 6.018], ["Al", 4.327, 6.942, 6.859], ["Al", 7.232, 6.942, 6.859], ["Al", 10.118, 6.95, 6.871], ["Al", 1.441, 6.95, 6.871], ["Al", 0.0, 4.608, 7.744], ["Al", 5.779, 4.586, 7.74], ["Sc", 2.893, 4.6, 7.761], ["Sc", 8.666, 4.6, 7.761], ["Al", 7.227, 2.215, 8.478], ["Al", 4.332, 2.215, 8.478], ["Al", 10.124, 2.235, 8.488], ["Al", 1.434, 2.235, 8.488], ["Sc", 5.779, 6.938, 9.327], ["Al", 8.654, 6.941, 9.383], ["Al", 2.904, 6.941, 9.383], ["Sc", 0.0, 6.968, 9.4], ["Al", 1.496, 4.683, 10.375], ["Al", 10.063, 4.683, 10.375], ["Al", 7.201, 4.65, 10.478], ["Al", 4.358, 4.65, 10.478], ["Sc", 8.675, 2.262, 10.85], ["Sc", 2.884, 2.262, 10.85], ["Al", 5.779, 2.228, 10.892], ["Al", 0.0, 2.332, 10.949], ["Al", 1.561, 7.018, 11.91], ["Al", 4.353, 6.971, 11.908], ["Al", 7.206, 6.971, 11.908], ["Al", 9.997, 7.018, 11.91], ["Sc", 0.0, 4.822, 12.93], ["Al", 7.166, 2.452, 13.156], ["Al", 4.393, 2.452, 13.156], ["Al", 10.074, 2.366, 13.216], ["Al", 1.484, 2.366, 13.216], ["Sc", 8.602, 4.857, 13.654], ["Sc", 2.956, 4.857, 13.654], ["Al", 5.779, 4.95, 13.669], ["Al", 10.168, 0.041, 14.628], ["Al", 1.391, 0.041, 14.628], ["Al", 4.375, 0.12, 14.664], ["Al", 7.183, 0.12, 14.664], ["Al", 2.901, 2.491, 15.539], ["Al", 8.658, 2.491, 15.539], ["Sc", 5.779, 2.5, 15.577], ["Sc", 0.0, 2.449, 15.575], ["Al", 10.135, 4.845, 16.207], ["Al", 1.424, 4.845, 16.207], ["Al", 4.337, 4.864, 16.269], ["Al", 7.222, 4.864, 16.269], ["Al", 0.0, 0.081, 17.146], ["Al", 5.779, 0.097, 17.155], ["Sc", 2.886, 0.096, 17.166], ["Sc", 8.673, 0.096, 17.166], ["Al", 10.11, 2.457, 18.002], ["Al", 1.449, 2.457, 18.002], ["Al", 4.332, 2.46, 18.012], ["Al", 7.226, 2.46, 18.012], ["Sc", 0.0, 4.819, 18.784], ["Al", 2.887, 4.818, 18.805], ["Al", 8.672, 4.818, 18.805], ["Sc", 5.779, 4.826, 18.802], ["Al", 4.335, 0.094, 19.666], ["Al", 1.444, 0.09, 19.662], ["Al", 10.115, 0.09, 19.662], ["Al", 7.224, 0.094, 19.666], ["Al", 5.779, 2.465, 20.506], ["Al", 0.0, 2.464, 20.5], ["Sc", 8.67, 2.46, 20.492], ["Sc", 2.888, 2.46, 20.492], ["Al", 7.23, 4.826, 21.326], ["Al", 4.328, 4.826, 21.326], ["Al", 1.448, 4.825, 21.324], ["Al", 10.111, 4.825, 21.324], ["Al", 8.669, 0.104, 22.166], ["Al", 2.889, 0.104, 22.166], ["Sc", 0.0, 0.103, 22.162], ["Sc", 5.779, 0.104, 22.164]], "upper_crystal": {"fills_the_heights_above_A": 22.588, "vectors_A": [[-5.7793, 0.0, 0.0], [0.0, -7.0782, 0.0], [2.8897, -2.3594, 1.6684]], "atoms_A": [["Sc", 5.779, 4.832, 18.835], ["Al", 7.224, 4.832, 21.337], ["Al", 4.335, 4.832, 21.337], ["Al", 5.779, 2.472, 20.503]]}}, "notes_on_the_results": {"doubts": ["In the transmission's longer slab r²SCAN leaves a force of 0.10 eV/Å on a relaxed atom."]}, "run_times": ["r²SCAN relaxation between two leads, in our DFT code (156 atoms): 12 s on one H200.", "r²SCAN transmission in our DFT code (236 atoms): 238 s on one H200.", "PBEsol transmission in our DFT code (236 atoms): 212 s on one H200.", "LAK transmission in our DFT code (236 atoms): 511 s on one H200."]}